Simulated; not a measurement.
{"formula": "MgAg3ZnAl", "space_group": "Cmcm", "property": "optical response and colour of a metal", "method": {"name": "r²SCAN", "program": "dft", "known_error": "In our tests on 21 metals, its reflectance near 633 nm missed the measured one by 4 percentage points in the median, but by 19 to 28 in copper, TiN and AuAl₂, and in an earlier test by 38 in VN."}, "notes": ["The spectrum is that of independent particles, without local fields or spin–orbit coupling. The free electrons' damping isn't calculated, but taken as 0.1 eV. The transitions between bands are smeared by 0.1 eV, and their lifetimes, which would smooth peaks and dips, are left out.", "A reflectance is a flat surface's at normal incidence, and the colour is that of its mirror reflection in daylight. They and ε are means over polarisations. The film is free-standing and has that mean ε, and the sunlight is AM1.5G. The sphere is far smaller than the wavelength, and a value for a range is a mean over photon energy. The dip is the lowest clear local minimum from 390 to 750 nm, and its place is only rough.", "r²SCAN puts the filled d bands of Ag too high, so any transitions from them begin too low, in a true metal by some tenths of an eV.", "The lowest plasmon is taken as the first energy at which ε₁ rises through zero with an ε₂ under 2, or under 5 if that zero is sharp. The strongest peak of energy loss can lie far higher. Over 8 eV ε₁ often grazes zero, so the plasmon can be many eV wide, and another zero could have counted. Its energy hasn't been tested against measurement."], "caution": "The crystal's structure or ground state is in some doubt; see the notes after the results.", "values": {"unscreened_plasma_energy_of_free_electrons_eV": 7.68, "least_unscreened_plasma_energy_over_polarisations_eV": 7.54, "polarisation_of_plasmon_and_onset": "none, as they are those of the mean ε", "lowest_plasmon_eV": 9.87, "interband_onset_eV": null, "reflectance_percent": {"450 nm": 67, "550 nm": 70, "633 nm": 72, "650 nm": 73}, "permittivity_at_633_nm": {"ε1": -16, "ε2": 19}, "dip_in_reflectance": {"wavelength_nm": 470, "reflectance_percent": 67}, "interband_ε2": {"0.5 eV": 51, "0.75 eV": 15, "1 eV": 10, "1.25 eV": 20, "1.5 eV": 22, "2 eV": 17, "3 eV": 10, "5 eV": 2.9}, "plasmonic_quality_−ε1/ε2_at_633_nm": 0.87, "colour_CIELAB": {"L*": 87, "a*": 1, "b*": 2, "C*": 2}, "sunlight_absorbed_by_an_opaque_piece_percent": 24, "daylight_through_a_10_nm_film_percent": 22, "width_of_hyperbolic_range_eV": 0.0, "absorption_of_a_small_sphere_in_water_um2_per_um3": {"400 to 700 nm": 14, "700 to 1350 nm": 3.5}, "mean_interband_ε2_from_800_to_2500_nm": 19}, "structure": {"cell": {"a": 4.032, "b": 11.956, "c": 8.24}, "sites": [["Mg", "4c", 0, 0.1765, 0.25], ["Ag", "4c", 0, 0.8478, 0.25], ["Ag", "8f", 0, 0.3417, 0.505], ["Zn", "4c", 0, 0.5023, 0.25], ["Al", "4a", 0, 0, 0]], "relaxed_in": "r²SCAN", "starting_structure": "a calculated one from the Alexandria database"}, "ground_state": {"method": "r²SCAN", "program": "dft", "energy_above_hull_meV_per_atom": 33, "magnetic_order": "none"}, "notes_on_the_results": {"notes": ["The free electrons' plasma energy is 7.68 eV (7.8 along a, 7.5 along b and 7.7 along c). With the transitions between bands, the lowest plasmon lies at 9.87 eV, where the mean ε₁ rises through zero and ε₂, with the free electrons' part, is 1.5.", "Up to 8 eV, the mean ε₂ of the transitions between bands has a local peak of 23 at 1.6 eV. It is already over 1 at 0.3 eV, the lowest energy that is looked at, so no onset is given. A clear window, in which it stays under 1 just above the plasmon, is looked for only where the plasmon lies under 5 eV.", "At 633 nm, depending on the polarisation, it reflects 73% along a, 77% along b and 67% along c, a contrast of 10 points.", "The absorption of a small sphere of it in water has no strong, clear peak between 0.5 and 5 eV, but rises to 172 μm² per μm³ by 5 eV. The sphere's plasmon needs ε₁ near −3.5 and a small ε₂.", "The remaining notes are on the crystal's structure and ground state.", "The crystal's relaxation moved far from the starting structure."]}, "run_times": {"this_property": ["r²SCAN single point with independent-particle optics (12 atoms, 288 k-points, 144-point k-mesh for the optics, 144 bands, k·p interpolation between the k-points): 1.9 min on 4 vCPUs (AMD EPYC)."]}}